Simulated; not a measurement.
{"formula": "TlGaSe2", "space_group": "C2/c", "property": "relaxed structure and ground state", "method": {"name": "r²SCAN", "program": "ABINIT 10.8.3", "in_general": "The crystal is relaxed with density functional theory in ABINIT, a plane-wave PAW code, using r²SCAN, a meta-GGA functional, with spin. DFT starts from a learned potential's guess (PET-MAD or PET-OMat) where that lies near the starting structure, and from the starting structure too where the guess goes far. A few collinear magnetic orders are tried wherever a moment survives, and the relaxation keeps the starting symmetry unless such an order lowers it. All this is at 0 K, for perfectly ordered crystals, without zero-point energy, spin–orbit coupling, a Hubbard U or long-range dispersion forces. ABINIT's PAW files are the JTH set, which was made with PBE.", "caveats": ["Spin–orbit coupling, which is left out, may narrow this gap. In our tests on 202 insulators with thallium, pooled over methods from PBE and r²SCAN to hybrids and G₀W₀, it took 0.15 eV off the gap in the median, and up to 1.0."]}, "structure": {"cell": {"a": 10.843, "b": 10.844, "c": 15.801, "beta": 99.73}, "sites": [["Tl", "8f", 0.053, 0.2049, 0.3926], ["Tl", "8f", 0.2288, 0.4275, 0.1187], ["Ga", "8f", 0.1013, 0.1896, 0.6636], ["Ga", "8f", 0.1452, 0.4367, 0.8386], ["Se", "4e", 0, 0.4299, 0.25], ["Se", "4e", 0, 0.9492, 0.25], ["Se", "8f", 0.0491, 0.308, 0.933], ["Se", "8f", 0.2125, 0.0716, 0.5702], ["Se", "8f", 0.2408, 0.1873, 0.2481]], "relaxed_in": "r²SCAN", "starting_structure": "a measured one from the Crystallography Open Database", "before_relaxation": {"space_group": "C2/c", "cell": {"a": 10.779, "b": 10.776, "c": 15.663, "beta": 99.99}, "sites": [["Tl", "8f", 0.0353, 0.1891, 0.386], ["Tl", "8f", 0.2156, 0.4377, 0.1136], ["Ga", "8f", 0.1, 0.191, 0.662], ["Ga", "8f", 0.145, 0.438, 0.839], ["Se", "4e", 0, 0.426, 0.25], ["Se", "4e", 0, 0.946, 0.25], ["Se", "8f", 0.048, 0.312, 0.938], ["Se", "8f", 0.207, 0.062, 0.571], ["Se", "8f", 0.238, 0.19, 0.248]]}}, "values": {"volume_Å3_per_atom": 28.61, "density_g_per_cm3": 6.27, "formation_energy_eV_per_atom": -0.697, "band_gap_eV": 1.74, "least_direct_gap_eV": 1.78, "magnetic_order": "none"}, "measured": ["Measured at an unlisted temperature: a = 10.779 Å, b = 10.776 Å, c = 15.663 Å and β = 99.99° (Johnsen et al., Chemistry of Materials, 2011; COD 4000782). The relaxed volume is 2.2% larger. In the measured cell, the relaxed fractional coordinates put every atom within 0.27 Å of its measured place."], "notes_on_the_results": {"notes": ["Relaxed TlGaSe₂: space group C2/c, 32 atoms in the primitive cell, 28.61 Å³ per atom, 6.27 g/cm³", "Neighbours: Tl1 has 7 Se at 3.30 to 3.57 Å [1 more Se at 4.27 Å]. Tl2 has 7 Se at 3.30 to 3.70 Å [1 more Se at 4.14 Å]. Ga1 and Ga2 have 4 Se at 2.40 to 2.42 Å [GaSe₄ tetrahedron, angles 104 to 114°]. Se1, Se2 and Se5 have 2 Ga at 2.41 to 2.42 Å (103 to 106° apart) and 4 Tl at 3.30 to 3.57 Å. Se3 and Se4 have 2 Ga at 2.40 to 2.42 Å (104 to 107° apart) and 3 Tl at 3.33 to 3.70 Å. The shortest Ga–Ga distance is 3.78 Å, Tl–Ga 3.83 Å and Tl–Tl 3.85 Å.", "DFT ends in this structure both from the starting structure and from a learned potential's guess.", "Formation energy: −0.697 eV per atom, from hcp Tl (space group P6_3/mmc), α-Ga (space group Cmce) and trigonal Se (space group P3_121).", "Magnetism: no moments survive from a start with parallel spins.", "Band gap (r²SCAN): 1.74 eV, indirect, from Γ to a point near k = (0.29, 0, −0.54). At their nearest, the two edges' k-points lie 0.25 Å⁻¹ apart. The least direct gap is 1.78 eV, at Γ. Spin–orbit coupling, which is left out, may narrow this gap. In our tests on 202 insulators with thallium, pooled over methods from PBE and r²SCAN to hybrids and G₀W₀, it took 0.15 eV off the gap in the median, and up to 1.0. Here k is in the reciprocal axes of the conventional cell."]}, "run_times": {"this_calculation": ["The learned potential PET-MAD, first guess at the structure, which DFT may not use (32 atoms): 17 s on 4 vCPUs (Intel Xeon).", "ABINIT, r²SCAN single point, 2 runs (32 atoms, 9 k-points, spin-polarised, light settings): 17 to 18 min each on 16 vCPUs.", "The learned potential PET-OMat, finite-difference Hessian to precondition DFT's relaxation, 3 runs (32 atoms): 13 to 21 s each on 4 vCPUs (AMD EPYC), summing to 50 s.", "ABINIT, r²SCAN relaxation, 3 runs (32 atoms): from 73 min (24 k-points, 3 steps) to 1.9 h (4 k-points, 13 steps) on 16 vCPUs (AMD EPYC), summing to 4.8 h.", "ABINIT, r²SCAN single point with band energies (32 atoms, 16 k-points, bands at 62 k-points): 40 min on 16 vCPUs (AMD EPYC).", "Together these used 97 vCPU-hours."]}}